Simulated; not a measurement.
{"material": "amorphous Mg₀.₉Sr₀.₁O₀.₇₃N₀.₁₈ on GaN", "family": "amorphous insulators on GaN and silicon carbide", "design": {"channel": "GaN", "host": "Mg", "guest": "Sr", "share": 0.1, "nitrogen": 0.2}, "what": "one cell of amorphous Mg₀.₉Sr₀.₁O₀.₇₃N₀.₁₈", "formula": "Mg62Sr7N12O51", "method": "Quenched from the melt with the learned potential PET-MAD, which also gave the vibrations, and relaxed with its cell in r²SCAN (our DFT code). The gap with vibrations is from one snapshot, so its difference from the gap at rest is noisy. A gap is at Γ. It passes over one filled level for every 20 anions, and up to as many empty ones that are spread over fewer than ten atoms. The optical permittivity is from r²SCAN in VASP.", "check_against_measurements": {"summary": "Barriers for holes were compared with 18 photoemission values from three groups, mostly of simple oxides on GaN. A change of insulator within one group's values was 0.63 eV off, against 1.03 eV for predicting no change, but among the metal oxides alone it was hardly better than predicting no change. Barriers for electrons failed the same check (1.6 eV off, no better than no change), and oxynitrides, the interface's own dipole and the other properties are unchecked.", "properties": {"barrier for holes": {"bar": "missed, with an error in a change of 0.63 eV, where 0.5 was allowed and predicting no change gives 1.03", "least_change_taken_as_resolved": "0.65 eV"}}, "failed": {"barrier for electrons": "an error in a change of 1.63 eV, against a bar of 0.50 and 1.60 for predicting no change"}}, "known_limit": "Against 12 measured cases on GaN and SiC, ten of this method's conduction edges were within about 0.8 eV, as often high as low. MgO's was about 3 eV too low, and that of an oxide of Al and Ti 1.5 eV too high. So a change in the barrier for electrons between insulators was no better than predicting none.", "caveats": ["By our own rule, a cell is partly crystallised if its cations' strongest Bragg peak is over half a perfect crystal's. Glassy ones have 0.15 to 0.4 of it, and some lie between.", "The hybrid's gaps of these glasses can miss those of real films by about 2 eV either way. Silica's is 9.9 eV against a measured 8.9 (Afanas'ev and Stesmans, 2000), and MgO's barriers on GaN are 2.3 eV for holes and 0.1 for electrons, against a measured 1.2 and 2.8 (Supardan and colleagues, 2019)."], "quench_ps": 13.8, "partly_crystallised": false, "density_g_cm3": 3.058, "optical_permittivity_zz": 3.456, "gap_ev": {"r2scan": 1.925, "hse06": 2.604, "dielectric_dependent_pbe0": 3.609, "dielectric_dependent_pbe0_with_vibrations": 3.403}, "cations": {"Mg": {"anions_around": 4.194, "median_bond_angstrom": 2.035}, "Sr": {"anions_around": 6.429, "median_bond_angstrom": 2.612}}, "largest_force_left_ev_angstrom": 0.053, "structure_from_learned_potential": {"lattice_angstrom": [[11.972, 0.0, 0.0], [0.0, 11.972, 0.0], [0.0, 0.0, 11.972]], "sites_fractional": [["Mg", 0.2302, 0.6733, 0.6994], ["O", 0.3723, 0.5394, 0.9654], ["O", 0.6956, 0.9735, 0.7088], ["Mg", 0.1139, 0.0321, 0.6368], ["Mg", 0.696, 0.614, 0.0315], ["Mg", 0.9265, 0.9557, 0.208], ["O", 0.5407, 0.1968, 0.7524], ["O", 0.1293, 0.9559, 0.9696], ["Mg", 0.0469, 0.8116, 0.7279], ["O", 0.2951, 0.3207, 0.8392], ["Mg", 0.1947, 0.9909, 0.1072], ["Mg", 0.4404, 0.6465, 0.578], ["O", 0.2027, 0.7891, 0.8047], ["Mg", 0.0902, 0.8243, 0.2609], ["Mg", 0.4881, 0.6654, 0.9328], ["O", 0.9296, 0.2795, 0.1649], ["Mg", 0.7315, 0.9023, 0.0361], ["Mg", 0.9122, 0.6163, 0.6539], ["Sr", 0.9287, 0.8543, 0.4821], ["Mg", 0.661, 0.1015, 0.8143], ["Mg", 0.8241, 0.7433, 0.8475], ["Mg", 0.8531, 0.0195, 0.7182], ["O", 0.6078, 0.5578, 0.9053], ["Mg", 0.1976, 0.2679, 0.717], ["O", 0.8517, 0.5869, 0.8027], ["O", 0.2273, 0.1106, 0.7282], ["Mg", 0.8297, 0.2056, 0.2809], ["O", 0.6786, 0.182, 0.2132], ["O", 0.8788, 0.7779, 0.6653], ["O", 0.0029, 0.0094, 0.7735], ["O", 0.1938, 0.7393, 0.35], ["O", 0.9519, 0.4461, 0.9734], ["O", 0.2404, 0.1468, 0.0746], ["O", 0.2697, 0.8406, 0.0944], ["N", 0.0664, 0.5034, 0.2834], ["Mg", 0.9085, 0.7222, 0.1061], ["O", 0.544, 0.677, 0.0887], ["Mg", 0.4455, 0.5851, 0.328], ["Mg", 0.1726, 0.6315, 0.2213], ["Mg", 0.2983, 0.2849, 0.9988], ["Mg", 0.0069, 0.5078, 0.1203], ["O", 0.313, 0.5491, 0.211], ["Mg", 0.1563, 0.7926, 0.967], ["Mg", 0.6598, 0.7001, 0.4461], ["N", 0.6386, 0.3298, 0.4747], ["O", 0.7103, 0.3344, 0.9947], ["O", 0.4664, 0.2356, 0.2984], ["N", 0.8231, 0.5546, 0.1553], ["O", 0.1785, 0.3863, 0.0637], ["Mg", 0.721, 0.9461, 0.3431], ["O", 0.3608, 0.039, 0.9014], ["Mg", 0.6115, 0.2844, 0.6357], ["Mg", 0.9987, 0.3189, 0.568], ["N", 0.0889, 0.6518, 0.0652], ["Mg", 0.3444, 0.8576, 0.7589], ["Mg", 0.1913, 0.2628, 0.4534], ["Sr", 0.8248, 0.3887, 0.8075], ["O", 0.8184, 0.1611, 0.8091], ["Mg", 0.596, 0.0428, 0.1555], ["O", 0.9832, 0.7776, 0.8828], ["O", 0.442, 0.8091, 0.8834], ["Mg", 0.3038, 0.4816, 0.8293], ["O", 0.1016, 0.8799, 0.5832], ["O", 0.8818, 0.9723, 0.0513], ["Mg", 0.2201, 0.4076, 0.228], ["N", 0.1842, 0.2466, 0.2867], ["O", 0.4512, 0.2607, 0.0504], ["Sr", 0.5432, 0.3717, 0.8888], ["Mg", 0.5998, 0.7629, 0.2091], ["Mg", 0.9396, 0.1223, 0.4514], ["O", 0.0643, 0.2017, 0.948], ["O", 0.9203, 0.4599, 0.601], ["Mg", 0.7119, 0.0134, 0.5508], ["Mg", 0.9001, 0.6122, 0.3026], ["O", 0.1001, 0.1288, 0.4987], ["Mg", 0.8304, 0.4006, 0.0776], ["O", 0.7814, 0.7514, 0.008], ["Mg", 0.1991, 0.0838, 0.9007], ["O", 0.6123, 0.6494, 0.5984], ["Mg", 0.4739, 0.1084, 0.9904], ["Mg", 0.0009, 0.602, 0.9053], ["Mg", 0.6048, 0.1904, 0.3723], ["Mg", 0.9815, 0.9385, 0.9277], ["Mg", 0.3993, 0.0979, 0.7528], ["N", 0.521, 0.7376, 0.3544], ["O", 0.6724, 0.9062, 0.1945], ["O", 0.3302, 0.7669, 0.595], ["O", 0.8586, 0.0457, 0.3246], ["Mg", 0.0801, 0.4711, 0.6961], ["O", 0.0318, 0.3096, 0.7442], ["N", 0.9287, 0.7857, 0.2686], ["O", 0.6461, 0.4305, 0.7023], ["Mg", 0.3347, 0.4392, 0.5869], ["Mg", 0.0979, 0.2271, 0.1135], ["O", 0.2904, 0.9651, 0.4091], ["Mg", 0.3561, 0.1706, 0.1982], ["Mg", 0.5662, 0.3043, 0.1622], ["Sr", 0.8036, 0.1574, 0.0226], ["N", 0.436, 0.5028, 0.4763], ["Mg", 0.6623, 0.5958, 0.7588], ["Mg", 0.8056, 0.4055, 0.4763], ["O", 0.0794, 0.6316, 0.6468], ["Mg", 0.5705, 0.8922, 0.8159], ["N", 0.9102, 0.2838, 0.4218], ["O", 0.669, 0.761, 0.7945], ["N", 0.1798, 0.3753, 0.5775], ["Sr", 0.4697, 0.9227, 0.5043], ["O", 0.1412, 0.5126, 0.8497], ["O", 0.6154, 0.0432, 0.4278], ["O", 0.87, 0.0364, 0.5628], ["O", 0.3475, 0.5576, 0.6973], ["Mg", 0.3891, 0.9073, 0.0013], ["Mg", 0.599, 0.4871, 0.5492], ["Mg", 0.4511, 0.5386, 0.114], ["O", 0.4582, 0.9566, 0.6971], ["Mg", 0.0825, 0.3645, 0.9178], ["N", 0.6259, 0.0268, 0.968], ["O", 0.7194, 0.8512, 0.4877], ["Mg", 0.2242, 0.8369, 0.4894], ["Sr", 0.1443, 0.5665, 0.4618], ["Sr", 0.3672, 0.8529, 0.2618], ["N", 0.5444, 0.4608, 0.2318], ["O", 0.767, 0.5659, 0.4081], ["O", 0.0948, 0.9833, 0.2371], ["Mg", 0.7164, 0.8056, 0.6487], ["Mg", 0.2159, 0.5459, 0.0162], ["O", 0.4338, 0.0213, 0.1384], ["Mg", 0.0122, 0.3416, 0.3031], ["Mg", 0.6959, 0.5152, 0.265], ["Mg", 0.4967, 0.3768, 0.3753], ["Mg", 0.9828, 0.1698, 0.8152], ["Mg", 0.1709, 0.0675, 0.3565]]}, "structure_after_r2scan": {"lattice_angstrom": [[11.52, -0.297, 0.137], [-0.297, 12.291, -0.12], [0.137, -0.12, 11.917]], "sites_fractional": [["Mg", 0.2451, 0.6767, 0.696], ["O", 0.3714, 0.542, 0.9644], ["O", 0.6982, 0.969, 0.7059], ["Mg", 0.1108, 0.0376, 0.6346], ["Mg", 0.6943, 0.6032, 0.0362], ["Mg", 0.9356, 0.96, 0.2075], ["O", 0.5365, 0.1936, 0.7464], ["O", 0.1225, 0.9543, 0.9909], ["Mg", 0.0484, 0.801, 0.722], ["O", 0.3088, 0.3306, 0.8323], ["Mg", 0.2176, 0.0035, 0.115], ["Mg", 0.4538, 0.6401, 0.5702], ["O", 0.1998, 0.7825, 0.8078], ["Mg", 0.1123, 0.836, 0.2404], ["Mg", 0.496, 0.6656, 0.9327], ["O", 0.9107, 0.2851, 0.1694], ["Mg", 0.7193, 0.9065, 0.039], ["Mg", 0.9153, 0.6096, 0.6434], ["Sr", 0.942, 0.8581, 0.4732], ["Mg", 0.6507, 0.0992, 0.812], ["Mg", 0.8147, 0.738, 0.8599], ["Mg", 0.8572, 0.024, 0.7222], ["O", 0.612, 0.5514, 0.9034], ["Mg", 0.2065, 0.2714, 0.7109], ["O", 0.8492, 0.5897, 0.7984], ["O", 0.2245, 0.1188, 0.7343], ["Mg", 0.8107, 0.2043, 0.2948], ["O", 0.6482, 0.1805, 0.2224], ["O", 0.8869, 0.7663, 0.6487], ["O", 0.0062, 0.0206, 0.7888], ["O", 0.1895, 0.7458, 0.3467], ["O", 0.9394, 0.4467, 0.9677], ["O", 0.2346, 0.1587, 0.0612], ["O", 0.2568, 0.837, 0.1138], ["N", 0.0596, 0.5132, 0.2799], ["Mg", 0.9077, 0.7202, 0.108], ["O", 0.5432, 0.6686, 0.0919], ["Mg", 0.4564, 0.5787, 0.324], ["Mg", 0.1677, 0.6429, 0.2153], ["Mg", 0.2909, 0.2987, 0.9929], ["Mg", 0.9983, 0.5119, 0.1165], ["O", 0.3136, 0.564, 0.2195], ["Mg", 0.1448, 0.7951, 0.9727], ["Mg", 0.681, 0.6989, 0.4451], ["N", 0.6348, 0.3248, 0.4649], ["O", 0.6946, 0.3245, 0.0049], ["O", 0.4006, 0.2241, 0.3594], ["N", 0.8175, 0.5549, 0.1555], ["O", 0.1722, 0.4004, 0.053], ["Mg", 0.7106, 0.9467, 0.3397], ["O", 0.3432, 0.0191, 0.902], ["Mg", 0.6028, 0.2841, 0.6257], ["Mg", 0.0122, 0.3162, 0.5624], ["N", 0.0802, 0.6522, 0.0564], ["Mg", 0.3334, 0.8798, 0.8027], ["Mg", 0.2277, 0.2658, 0.4308], ["Sr", 0.8232, 0.3897, 0.797], ["O", 0.8126, 0.1643, 0.8053], ["Mg", 0.5782, 0.0448, 0.1511], ["O", 0.9759, 0.7833, 0.8829], ["O", 0.4398, 0.8058, 0.8997], ["Mg", 0.3087, 0.4865, 0.8255], ["O", 0.1116, 0.8859, 0.5891], ["O", 0.8721, 0.9801, 0.0558], ["Mg", 0.2099, 0.4296, 0.2164], ["N", 0.1758, 0.2774, 0.2684], ["O", 0.4412, 0.2642, 0.0553], ["Sr", 0.5363, 0.3678, 0.8804], ["Mg", 0.6297, 0.7515, 0.201], ["Mg", 0.9626, 0.1207, 0.4378], ["O", 0.0433, 0.21, 0.9554], ["O", 0.9228, 0.4498, 0.6066], ["Mg", 0.7313, 0.0143, 0.5465], ["Mg", 0.9094, 0.6104, 0.3041], ["O", 0.1291, 0.1291, 0.4906], ["Mg", 0.8206, 0.3986, 0.0803], ["O", 0.7676, 0.7534, 0.0242], ["Mg", 0.1799, 0.0812, 0.9055], ["O", 0.6269, 0.6495, 0.597], ["Mg", 0.4421, 0.1111, 0.9978], ["Mg", 0.996, 0.6003, 0.8991], ["Mg", 0.5678, 0.1787, 0.382], ["Mg", 0.9747, 0.9389, 0.932], ["Mg", 0.3936, 0.0914, 0.7512], ["N", 0.5475, 0.7218, 0.3484], ["O", 0.6436, 0.9099, 0.1938], ["O", 0.3335, 0.7423, 0.567], ["O", 0.8549, 0.0462, 0.3225], ["Mg", 0.0879, 0.4718, 0.6874], ["O", 0.0379, 0.3123, 0.7456], ["N", 0.9364, 0.7913, 0.2616], ["O", 0.6403, 0.4293, 0.693], ["Mg", 0.3483, 0.4391, 0.5912], ["Mg", 0.089, 0.2351, 0.115], ["O", 0.321, 0.9453, 0.4179], ["Mg", 0.3312, 0.209, 0.2033], ["Mg", 0.5835, 0.3088, 0.1369], ["Sr", 0.81, 0.1601, 0.0206], ["N", 0.444, 0.5013, 0.4712], ["Mg", 0.6639, 0.5912, 0.7538], ["Mg", 0.812, 0.3936, 0.4774], ["O", 0.0901, 0.6277, 0.6373], ["Mg", 0.5699, 0.8897, 0.8202], ["N", 0.9151, 0.2748, 0.4255], ["O", 0.6639, 0.7592, 0.7977], ["N", 0.1909, 0.372, 0.57], ["Sr", 0.486, 0.9007, 0.5221], ["O", 0.1408, 0.5143, 0.8435], ["O", 0.6164, 0.0437, 0.4382], ["O", 0.8994, 0.0398, 0.5667], ["O", 0.3615, 0.5618, 0.6973], ["Mg", 0.3963, 0.902, 0.0189], ["Mg", 0.6129, 0.4879, 0.5352], ["Mg", 0.4463, 0.5343, 0.1122], ["O", 0.4528, 0.9497, 0.7094], ["Mg", 0.0729, 0.3683, 0.9142], ["N", 0.6069, 0.0236, 0.9682], ["O", 0.7263, 0.8561, 0.4873], ["Mg", 0.2282, 0.829, 0.4897], ["Sr", 0.1804, 0.5681, 0.4522], ["Sr", 0.3894, 0.8332, 0.2671], ["N", 0.5373, 0.4461, 0.2247], ["O", 0.7715, 0.5545, 0.4164], ["O", 0.1123, 0.9938, 0.2524], ["Mg", 0.7233, 0.8021, 0.6494], ["Mg", 0.2077, 0.5557, 0.0008], ["O", 0.4059, 0.0259, 0.142], ["Mg", 0.0114, 0.3469, 0.3036], ["Mg", 0.6913, 0.5113, 0.2719], ["Mg", 0.4882, 0.3708, 0.3737], ["Mg", 0.9816, 0.1777, 0.8132], ["Mg", 0.2106, 0.0455, 0.3768]]}, "run_times": ["r²SCAN and HSE06 on the channel's crystal in our DFT code (4 atoms): 11 s on 16 vCPUs (Intel Xeon).", "melt, quench and vibrations of the glass with PET-MAD, 6 runs (132 atoms): 2,327 to 2,638 s each on 4 vCPUs (AMD EPYC).", "r²SCAN relaxation of the glass in our DFT code, 6 runs (132 atoms): 202 to 962 s each on 16 vCPUs (AMD EPYC, Intel Xeon).", "levels of the glass in our DFT code, once with HSE06 and twice with dielectric-dependent PBE0, 6 runs (132 atoms): 312 to 598 s each on 16 vCPUs (AMD EPYC, Intel Xeon).", "melt and quench of the insulator on the channel with PET-MAD, 10 runs (310 atoms): 748 to 3,201 s each on 16 vCPUs (AMD EPYC, Intel Xeon).", "r²SCAN relaxation of the stack in our DFT code, 10 runs (400 atoms): 369 to 1,045 s each on 16 vCPUs (AMD EPYC)."]}